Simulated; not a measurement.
{"material": "amorphous Sb₃₇S₆₃", "family": "infrared chalcogenide glasses", "design": {"base": "S", "second": "Sb", "second_percent": 37, "third": null, "third_percent": 0, "fourth": null, "fourth_percent": 0}, "nominal_atomic_percent": {"S": 63.0, "Sb": 37.0}, "method": "A learned potential (a NEP) made 4 melts of about 100 atoms at 1400 K. The DFT code then cooled them on r²SCAN+rVV10's own forces, from 1200 to 300 K at 14 K/ps under 0.3 GPa, at Γ, with large-core PAW datasets, a cutoff of 300 eV, a smearing of 0.15 eV, steps of 7 fs and a loose convergence of the electrons. It then relaxed the atoms and the volume at 0 K, with its usual datasets. The load was chosen to bring six trial glasses near their measured densities when a learned potential cooled them. So fast a quench leaves more disorder than a real glass has, and the composition may really crystallise or unmix. The DFT code calculated the cells in r²SCAN+rVV10 at Γ, without spin. A cell counts as relaxed if no force is over 0.15 eV/Å. A learned potential proposes how the ions follow a strain or a field, and directions in which it slides are pinned. That can leave one cell's modulus a fifth too high. The moduli are Voigt's averages, an upper bound. Neighbours are counted within 0.4 Å of the sum of their covalent radii but not across four-membered rings, and their means are over the atoms. The mean bond length averages each kind of bond's median. The formation energy is from the elements' crystals, in the same build and at the same cutoff but on their own k-meshes, with no correction. The electrons' responses are plain r²SCAN's. ε∞ and the Born charges are by perturbation theory, on a shifted 2×2×2 mesh. The spectrum is the DFT code's, of independent electrons on a 2×2×2 mesh, with the empty bands raised by HSE06's shift. Tauc's line is fitted where α is 100,000 to 400,000 per cm. The index is at 1550 nm, from that spectrum alone. The index leaves out the defects' absorption, below the Tauc gap or under 0.25 eV in r²SCAN. From that cut up to the foot of the range of Tauc's fit, or to 0.2 eV above the cut if that is higher, ε₂ is capped by a curve of Tauc's form, (1 − cut/E)², which is scaled to meet the spectrum there, so that ε₂ falls to zero with no step. That shape is a choice. The index's standard error holds the cut and the cap still. A nearly gapless cell's index can be a fifth from the others'. In plain r²SCAN the mean gap of the cells is 1.62 eV at Γ, but 1.55 eV on the spectrum's mesh, so a gap at Γ can overstate a cell's band gap.", "check_against_measurements": "None of these values has been checked against measurements.", "density_g_per_cm3": {"mean": 3.849, "standard_error": 0.026, "cells": 4}, "youngs_modulus_gpa": null, "refractive_index": {"mean": 2.664, "standard_error": 0.016, "cells": 4}, "static_dielectric_constant": {"mean": 17.471, "standard_error": 1.027, "cells": 4}, "tauc_gap_ev": {"mean": 1.941, "standard_error": 0.076, "cells": 4}, "mean_coordination": {"mean": 2.42, "standard_error": 0.018, "cells": 4}, "mean_bond_length_angstrom": {"mean": 2.458, "standard_error": 0.003, "cells": 4}, "formation_energy_ev_per_atom": {"mean": -0.195, "standard_error": 0.001, "cells": 4}, "reuss_lower_bound_on_youngs_modulus_gpa": null, "neighbours": {"S": {"S": {"number": 0.262, "median_distance_angstrom": 2.06}, "Sb": {"number": 1.778, "median_distance_angstrom": 2.484}}, "Sb": {"S": {"number": 3.027, "median_distance_angstrom": 2.484}, "Sb": {"number": 0.041, "median_distance_angstrom": 2.946}}}, "spectrum": {"note": "Near and below the gap it includes the defect states that so fast a quench leaves. There one cell's transition can dominate, and so coarse a mesh can exaggerate it.", "photon_energy_ev": [0.9, 1.4, 1.9, 2.4, 2.9, 3.4, 3.9, 4.4, 4.9], "epsilon_2": [0.0, 0.0, 0.012, 1.42, 4.415, 7.423, 9.347, 10.022, 10.075]}, "each_cells_hse06_gap_between_levels_at_gamma_ev": [2.108, 2.076, 2.088, 2.052], "hse06_shift_of_the_spectrum_ev": 0.488, "each_cells_refractive_index": [2.624, 2.7, 2.674, 2.656], "notes_on_the_results": {"why_null": "Values of youngs_modulus_gpa and reuss_lower_bound_on_youngs_modulus_gpa that aren't known to be sound are left out.", "remarks": ["HSE06's highest filled and lowest empty levels at Γ may be a defect's.", "HSE06's shift is how much further apart it puts the six levels on each side of the gap, on average, than r²SCAN does.", "Tauc's line is fitted to the cells' mean r²SCAN spectrum of independent electrons, raised by HSE06's shift, where α is 100,000 to 400,000 cm⁻¹.", "The cells that have a spectrum have a mean density of 3.849 g/cm³.", "The index depends on the place and the shape of its cut. With a linear ramp from 0.2 eV below the cut to 0.2 eV above it, in place of the cap, it would be 2.665."]}, "run_times": ["melt and quench on a learned NEP in LAMMPS, and an anneal on PET-MAD-S 1.6, of which only 4 hot melts are used here, 6 runs (98 to 102 atoms): 1,258 to 1,349 s each on 4 vCPUs (AMD EPYC).", "r²SCAN+rVV10 dynamics in the DFT code, for one of a quench's four stages, 16 runs (98 to 102 atoms): 216 to 320 s each on one H100.", "r²SCAN+rVV10 relaxation, 4 runs (98 to 102 atoms): 42 to 168 s each on 8 vCPUs (AMD EPYC, Intel Xeon).", "r²SCAN optical spectrum and HSE06 levels in the DFT code, 4 runs (98 to 102 atoms): 68 to 128 s each on 16 vCPUs (AMD EPYC, Intel Xeon).", "r²SCAN+rVV10 elastic constants in the DFT code, with the ions' moves proposed by the learned potential PET-MAD-S 1.6, 4 runs (98 to 102 atoms): 133 to 246 s each on 16 vCPUs (AMD EPYC, Intel Xeon).", "r²SCAN response to a field in the DFT code, 4 runs (98 to 102 atoms): 16 to 19 s each on one H100.", "r²SCAN+rVV10 force constants in the DFT code, along moves proposed by the learned potential PET-MAD-S 1.6, 4 runs (98 to 102 atoms): 82 to 216 s each on 16 vCPUs (AMD EPYC, Intel Xeon)."]}